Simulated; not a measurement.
{"formula": "TiRh4Ga3", "space_group": "P4/mmm", "property": "surface energy and work function", "of": {"face": "(1 1 2)", "termination": "TiRh4Ga3, with TiRh4Ga3 at 2.16 Å beneath it as cut"}, "method": {"name": "r²SCAN on a slab", "program": "dft", "known_error": "In our r²SCAN tests, work functions were 0.2 eV too low on average and up to 0.7 (37 faces of 16 crystals), and five elements' mean surface energies within 21% of measurement; compounds' are untested."}, "notes": ["The surface stress is rough: in our test on one face of a metal, it went from 0.8 to 1.9 N/m with the mesh and the thickness.", "The cut breaks 23.5 Rh–Ga (2.60 to 2.63 Å), 11.7 Rh–Rh (2.95 to 3.12 Å), 7.8 Ti–Rh (2.63 Å), 3.9 Ga–Ga (2.95 Å) and 3.9 Ti–Ga (2.95 Å) bonds per nm², for the two new faces together.", "The slab is bare and stoichiometric. A learned potential (PET-OMat) chose its cut and starting positions, from which r²SCAN relaxed it. A reconstruction may have been missed, and no other thickness was tried."], "structure": {"cell": {"a": 4.173, "c": 6.332}, "sites": [["Ti", "1a", 0, 0, 0], ["Rh", "4i", 0, 0.5, 0.254], ["Ga", "1b", 0, 0, 0.5], ["Ga", "1c", 0.5, 0.5, 0], ["Ga", "1d", 0.5, 0.5, 0.5]], "relaxed_in": "r²SCAN", "starting_structure": "a calculated one from the Alexandria database", "slab": {"atoms": 40, "thickness_A": 10.8, "surface_cell": {"a": 5.9, "b": 8.66, "gamma": 90.0}}}, "values": {"surface_energy_J_per_m2": 1.46, "work_function_eV": 4.79, "tensile_surface_stress_averaged_over_directions_N_per_m": 3.8, "outer_atoms_move_out_from_slab_middle_A": {"Rh": -0.15, "Ga": 0.16, "Ti": -0.06}}, "ground_state": {"method": "r²SCAN", "program": "dft", "energy_above_hull_meV_per_atom": 8, "magnetic_order": "none"}, "run_times": {"this_property": ["The learned potential PET-OMat, first guess at the structure, which DFT may not use (8 atoms): 8 s on 4 vCPUs (Intel Xeon).", "The learned potential PET-OMat, screening and relaxations of candidate slabs, 3 runs (at most 112 atoms): from 21 s (1 face) to 3.4 min (13 faces) on 16 vCPUs, summing to 4.5 min.", "r²SCAN relaxation in a fixed cell, 3 runs (cell with vacuum): from 13 s (16 atoms, 81 k-points, 4 steps) to 30 s (40 atoms, 35 k-points, 5 steps) on 16 vCPUs, summing to 67 s.", "r²SCAN single point, 2 runs (cell with vacuum): 23 s (24 atoms, 117 k-points) and 66 s (40 atoms, 70 k-points) on 16 vCPUs.", "r²SCAN single point, 4 runs: from 38 s (8 atoms, 1,859 k-points) to 3.4 min (8 atoms, 2,170 k-points) on 4 vCPUs (Intel Xeon), summing to 6.6 min.", "Together these used 2.3 vCPU-hours.", "These runs were for 3 cuts of its faces together."]}}